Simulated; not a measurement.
{"series": "The residual resistivity of Al3Hf (D022) with defects, about 6 for each 100 of all the crystal's sites", "what_changes": "the defect", "about": "These values are gathered from the members' own records, and the series may have further members that aren't given here. A pair of members is compared in the methods that have both. The methods disagree on it if two put it in opposite orders, each by more than any stated margin, and it's otherwise too close to tell if one is within that margin. Signs are counted likewise. A percentage is null where the mean size is within the margin. Agreement between methods doesn't show that they're right.", "quantities": [{"quantity": "the residual resistivity, in µΩ·cm", "methods_and_checks": ["The Kubo–Greenwood formula on plane-wave DFT in VASP, with our own extrapolation from an added scattering rate η to none, in three random supercells of about 200 sites, with their atoms at rest after relaxations by a learned potential and then PBEsol. The cells' scatter leaves a value unsure by several per cent or more, in all the methods alike, so close members' order is unsure. We didn't calculate whether a crystal would hold so much disorder. We compared about 680 of our results with about 3 defects for each 100 sites, in PBEsol, with the dilute limit by another method and program, which they needn't match exactly. In hosts with ample carriers, about 530 defects with no spin gave a median of 0.99 times that limit, with four fifths between 0.78 and 1.22 times, and all between 0.3 and 2.5. Another 70 weak scatterers, whose limit is under 5 µΩ·cm, gave 0.8 to 2.3 times, and 34 that were run with spin 0.2 to 1.9. In semimetals and other hosts with few carriers, 46 gave 0.1 to 3.3 times. That leaves out the cases that we call unresolved and ten whose guests lay in another place, and no larger amount was compared. The functionals share these errors, so their spread is no bound on them. This method narrowly passed its lab check on crystals. r²SCAN (or PBEsol, for three with moments) was off by a factor of 1.32 on average, where our limit for passing is 1.35, against the measured residual resistivities of 21 crystals with 2 to 26% of vacancies or solutes. It gave 0.6 to 1.3 times the measured value, but 3.5 times for one nitride whose perfect crystal is unstable. It put in the right order all ten pairs that differ only in amount, and whose measured values differ by over 20%. None had interstitials or exchanged atoms, and none was of NiAl, TiN, Ru, Mo, Rh or Ir."], "members": [{"member": "Al on sites of Hf", "r²SCAN": 93.5, "PBEsol": 96.8, "LDA": 99.6}, {"member": "Hf on sites of Al", "note": "Spin–orbit coupling, which these values lack, raised the resistivity of a lone defect of their sort by 15% in our other runs.", "r²SCAN": 138.0, "PBEsol": 143.0, "LDA": 145.0}, {"member": "vacancies on sites of Al", "r²SCAN": 112.0, "PBEsol": 109.0, "LDA": 110.0}, {"member": "vacancies on sites of Hf", "r²SCAN": 120.0, "PBEsol": 121.0, "LDA": 123.0}], "agreement": {"margin": 2.0, "all methods": {"on_each_member's_sign": {"agree": 4, "disagree": 0}, "on_each_pair's_order": {"agree": 6, "disagree": 0}}, "PBEsol against r²SCAN": {"on_each_member's_sign": {"agree": 4, "disagree": 0}, "on_each_pair's_order": {"agree": 6, "disagree": 0}, "mean_difference": 1.57, "mean_absolute_difference_as_percent_of_the_mean_size": 2.7, "mean_absolute_difference_in_changes_between_members_as_percent_of_their_mean_size": 18.6}, "LDA against r²SCAN": {"on_each_member's_sign": {"agree": 4, "disagree": 0}, "on_each_pair's_order": {"agree": 6, "disagree": 0}, "mean_difference": 3.52, "mean_absolute_difference_as_percent_of_the_mean_size": 3.9, "mean_absolute_difference_in_changes_between_members_as_percent_of_their_mean_size": 21.3}}}]}